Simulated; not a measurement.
{"formula": "InAs", "space_group": "Fm-3m", "property": "plasma frequency and Fermi velocity", "method": {"name": "r²SCAN", "program": "The DFT code and BoltzTraP2 26.3.1", "known_error": "In our tests on 28 metals, its plasma frequencies missed the measured ones by 13% in the median and were mostly too high, most of all in the magnets Fe and FeSn, at 1.7 and 2.6 times the measured."}, "notes": ["BoltzTraP2 interpolated the bands from 145 irreducible k-points. The sums over the Fermi surface are at 300 K, without spin–orbit coupling. The plasma frequency is Drude's, unscreened. All electrons are taken to have one mean free path λ, which isn't calculated. Correlations that make electrons heavier are left out.", "The remaining notes are on the crystal's structure and ground state.", "A real form can lie above another if it is made at high pressure or temperature. DFT can also misrank two forms, as r²SCAN puts rutile above anatase, and hcp Co above bcc."], "values": {"plasma_frequency_eV": 6.86, "rms_fermi_velocity_1e5_m_per_s": 8.52, "resistivity_times_mean_free_path_1e-16_ohm_m2": 9.78}, "structure": {"cell": {"a": 5.685}, "sites": [["In", "4a", 0, 0, 0], ["As", "4b", 0.5, 0.5, 0.5]], "relaxed_in": "r²SCAN", "starting_structure": "a calculated one from the Materials Project"}, "ground_state": {"method": "r²SCAN", "program": "dft", "energy_above_hull_meV_per_atom": 241, "magnetic_order": "none"}, "notes_on_the_results": {"notes": ["The remaining notes are on the crystal's structure and ground state.", "The crystal lies 241 meV per atom above another structure of this formula, a measured one (COD 1537448) in space group F-43m."]}, "run_times": {"this_property": ["r²SCAN single point with band energies, 3 runs (2 atoms, 1,024 k-points): from 4 s (bands at 72 k-points) to 6 s (bands at 320 k-points) on 4 vCPUs (AMD EPYC), summing to 15 s.", "BoltzTraP2, band interpolation and Boltzmann transport, 2 runs (2 atoms, 4 bands): 6 s (72 irreducible k-points) and 7 s (145 irreducible k-points) on 4 vCPUs (AMD EPYC).", "Together these used 1.9 vCPU-minutes."]}}